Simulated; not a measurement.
{"formula": "Hf2TiNi9", "space_group": "P4/mmm", "property": "Bader charges", "method": {"name": "r²SCAN, with Bader's analysis of the density", "program": "our DFT code", "known_error": "In our tests on over 100 crystals, our DFT code's and VASP's mean charges of an element differed by 0.01 e in the median, and by about 0.3 e at most, in perchlorates, where our DFT code's match a calculation with all the electrons."}, "notes": ["Sites are numbered by element in the order of the structure's list, and are given only where an element's atoms differ by 0.05 e or more.", "A Bader charge is not an oxidation state: in a salt it's usually smaller, and in an alloy it also counts how the atoms share the space.", "Our own script averages the atoms' charges, and gives any maximum of the density on a bond between two like atoms of a non-metal or metalloid to those atoms.", "Electrons between the atoms, as in an electride, count as an atom's unless the density has a maximum there.", "The values leave out spin–orbit coupling."], "values": {"mean_charges_e": {"Hf": 1.61, "Ti": 1.47, "Ni": -0.52}, "charges_of_unlike_sites_e": {"Ni1": -0.45, "Ni2": -0.52, "Ni3": -0.55, "Ni4": -0.52}, "mean_basin_volumes_Å3": {"Hf": 11.8, "Ti": 8.9, "Ni": 12.6}}, "structure": {"cell": {"a": 3.659, "c": 10.938}, "sites": [["Hf", "2g", 0, 0, 0.3294], ["Ti", "1a", 0, 0, 0], ["Ni", "1c", 0.5, 0.5, 0], ["Ni", "2e", 0, 0.5, 0.5], ["Ni", "2h", 0.5, 0.5, 0.3295], ["Ni", "4i", 0, 0.5, 0.1582]], "relaxed_in": "r²SCAN", "starting_structure": "a calculated one from the Alexandria database"}, "ground_state": {"method": "r²SCAN", "program": "our DFT code", "energy_above_hull_meV_per_atom": 33, "magnetic_order": "none"}, "run_times": {"this_property": ["Our DFT code, r²SCAN single point with Bader charges (12 atoms, 588 k-points): 55 s on 4 vCPUs (AMD EPYC)."]}}